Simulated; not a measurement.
{"formula": "Cs5Br4Cl", "space_group": "Immm", "property": "lattice thermal conductivity", "of": {"temperature_K": 300}, "method": {"name": "the phonons' Boltzmann equation with three-phonon, four-phonon and isotope scattering, and wave-like tunnelling between branches, on forces from r²SCAN+rVV10", "program": "The DFT code, phono3py 4.13 and FourPhonon 1.3, with our own scripts for the force constants", "known_error": "In our tests near 300 K, some in PBEsol, crystals that were too anharmonic for this method or had imaginary modes came out at 0.3 to 4 times the measured value."}, "notes": ["Br and Cl are ordered here on sites with like surroundings, over which a real sample may mix them at random. The conductivity is the ordered model's. Scattering by disorder is left out, so the disordered alloy's may be several times lower, above all where it mixes unlike masses.", "An element's sites are numbered in the order in which the structure lists them.", "Wavevectors q are in the reciprocal axes of the conventional cell.", "The remaining notes are on the crystal's structure and ground state.", "The gap of a halide in r²SCAN+rVV10 is typically 25 to 35% too narrow, by our tests."], "caution": "Some of these results are doubtful; see the notes after them.", "values": {"conductivity_W_per_m_K": null}, "structure": {"cell": {"a": 5.062, "b": 7.168, "c": 25.322}, "sites": [["Cs", "2a", 0, 0, 0], ["Cs", "4i", 0, 0, 0.2016], ["Cs", "4i", 0, 0, 0.4055], ["Br", "4j", 0.5, 0, 0.1002], ["Br", "4j", 0.5, 0, 0.3033], ["Cl", "2d", 0.5, 0, 0.5]], "relaxed_in": "r²SCAN+rVV10", "starting_structure": "a calculated one from the Alexandria database"}, "ground_state": {"method": "r²SCAN+rVV10", "program": "dft", "energy_above_hull_meV_per_atom": 44, "magnetic_order": "none"}, "notes_on_the_results": {"notes": ["The conductivity isn't settled, since in displacements as large as thermal motion's at 300 K the cubic forces are 37.7% of the harmonic ones, and we trust force constants of the lattice at rest only up to 30%. Its phonons' widths are on average 6.5% of their frequencies. The fitted force constants give no imaginary phonon.", "The solution itself came to 1.27 W/(m K), as a mean over directions. That and the figures below may be far off, and count as no values. In our tests, crystals that were too anharmonic mostly came out at 0.4 to 0.9 times their measured conductivities, but CuI at 4 times. The force constants were fitted to the forces in 128 randomly displaced supercells, with Born charges found by perturbation theory with r²SCAN.", "By direction, the solution came to 1.28 W/(m K) along a, 1.38 along b and 1.17 along c.", "The heat capacity is 0.89 MJ/(m³ K). In displacements as large as classical thermal motion's, the cubic forces are 38% of the harmonic ones. The strongest bonds set that figure, which says little of a loosely held atom. Over all the modes, most of which carry little heat, the phonons' widths are on average 6.5% of their frequencies, and would be 3.2% without four-phonon scattering. Four-phonon collisions make 21% of the scattering of those that carry the heat.", "Half of the heat is carried by phonons below 29 cm⁻¹, and nine tenths below 52, in a spectrum that reaches 135. Half is carried by free paths of over 9.1 nm, in modes that hold 7.2% of the heat capacity. Half is carried by phonons that are faster than 1.5 km/s, and half by those that live longer than 5.5 ps. These medians follow whichever modes still carry the heat, so more scattering can raise them.", "By frequency, in steps of 10 cm⁻¹ from zero, the shares of the heat are 5, 20, 29, 23, 13 and 7%, with 4% above 60. By branch, counted from the lowest at each wavevector, the first 6 carry 16, 15, 13, 11, 7 and 7%, and the other 24 together 30%.", "These are the 8 modes with the largest shares of the heat on this mesh of 990 wavevectors, each with its number of equivalent wavevectors, its frequency, speed and lifetime, and their joint share: branch 1 at q = (1/15, 1/11, 1/3), ×8, 6 cm⁻¹, 0.80 km/s, 87 ps, 0.5%; branch 3 at q = (1/15, 1/11, 0), ×4, 14 cm⁻¹, 2.7 km/s, 14 ps, 0.5%; branch 3 at q = (0, 1/11, 1/3), ×4, 14 cm⁻¹, 2.7 km/s, 13 ps, 0.5%; branch 3 at q = (1/15, 1/11, 1/3), ×8, 20 cm⁻¹, 2.9 km/s, 6.2 ps, 0.5%; branch 3 at q = (1/15, 0, 0), ×2, 11 cm⁻¹, 2.4 km/s, 25 ps, 0.5%; branch 2 at q = (1/15, 1/11, 1/3), ×8, 14 cm⁻¹, 2.7 km/s, 6.8 ps, 0.5%; branch 3 at q = (0, 0, 1/3), ×2, 11 cm⁻¹, 2.4 km/s, 24 ps, 0.5%; branch 2 at q = (0, 1/11, 0), ×2, 3 cm⁻¹, 0.79 km/s, 220 ps, 0.4%. The modes nearest Γ also stand for the longer waves that the mesh misses, so their shares, and those of the lowest frequencies, depend on the mesh. The four-phonon rates are sampled at random, so the lifetime and share of a mode that is scattered mostly that way can be far off.", "It would be 27% higher without four-phonon scattering, the same with one isotope of each element, and 1% lower by relaxation times, which treat every collision as resisting the flow. Tunnelling between modes gives 17% of it, or 0.22 W/(m K), which is left out of the shares of the heat above. Our own correction for the longest sound waves, which phono3py's mesh samples poorly, gives 3% of the conductivity. In grains of 100 nm, whose walls scatter every phonon, it is 1.15 W/(m K), or 91% as much. That includes 0.22 W/(m K) of tunnelling, which was calculated again with the walls' scattering added to the modes' widths. Of the heat in those grains, tunnelling aside, half is carried below 30 cm⁻¹ and nine tenths below 53, and the lowest three branches carry 41%. With tunnelling, the conductivity within such a grain is 1.16 W/(m K) along a, 1.24 along b and 1.06 along c. Tunnelling isn't calculated again for the mean values without four-phonon scattering and with one isotope of each element, but is held at 0.22 W/(m K).", "By the fitted force constants, the lowest optical mode at Γ is 21 cm⁻¹, moving the atoms mostly along b, with 61% of its kinetic energy on Cs (44% on Cs3 and 17% on Cs2) and 39% on Br (28% on Br1 and 11% on Br2); and the lowest mode of the waves that double the cell, at the zone-boundary point q = (0, 0, 1), is 10 cm⁻¹, moving the atoms mostly along b, with 62% of its kinetic energy on Cs (45% on Cs2 and 17% on Cs3) and 38% on Br (27% on Br2 and 11% on Br1). Under 40 cm⁻¹ the fit can be off by tens of cm⁻¹, and can hide a weak instability. A mode can be low because its atoms are heavy, so these shares needn't show which atom is held most loosely.", "At 300 K its phonons are strongly damped. Heat then also shifts their frequencies, which is left out, and can change the value by a third or more.", "A separate calculation of its harmonic spectrum, by frozen waves, found no imaginary mode at its own wavevectors."]}, "run_times": {"this_property": ["Drawing of randomly displaced supercells: 2 s on 4 vCPUs (AMD EPYC).", "r²SCAN+rVV10 single point, 62 runs: from 5 s (50 atoms, 2 k-points) to 28 s (50 atoms, 6 k-points) on 16 vCPUs, summing to 12 min.", "r²SCAN+rVV10 single point, 70 runs: from 12 s (30 atoms, 2 k-points) to 36 s (30 atoms, 3 k-points) on 4 vCPUs (Intel Xeon), summing to 27 min.", "r²SCAN DFPT permittivity and Born charges with their ground state (10 atoms, 25 k-points, further k-points of its own for the field's response): 33 s on 16 vCPUs (Intel Xeon).", "phono3py and FourPhonon, phonon Boltzmann transport with three-phonon scattering and randomly sampled four-phonon processes, after a fit of force constants to given forces (10 atoms, 990 three-phonon q-points): 4.8 min on 16 vCPUs (AMD EPYC).", "Together these used 6.5 vCPU-hours."]}}